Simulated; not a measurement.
{"formula": "Sr2ZnAl3", "space_group": "Cm", "property": "plasma frequency and Fermi velocity", "method": {"name": "r²SCAN", "program": "The DFT code and BoltzTraP2 26.3.1", "known_error": "In our tests on 28 metals, its plasma frequencies missed the measured ones by 13% in the median and were mostly too high, most of all in the magnets Fe and FeSn, at 1.7 and 2.6 times the measured."}, "notes": ["BoltzTraP2 interpolated the bands from 1020 irreducible k-points. The sums over the Fermi surface are at 300 K, without spin–orbit coupling. The plasma frequency is Drude's, unscreened. All electrons are taken to have one mean free path λ, which isn't calculated. Correlations that make electrons heavier are left out."], "values": {"plasma_frequency_eV": 3.3, "rms_fermi_velocity_1e5_m_per_s": 5.4, "resistivity_times_mean_free_path_1e-16_ohm_m2": 25.3, "lowest_plasma_frequency_eV": 2.9, "highest_plasma_frequency_eV": 3.97, "resistivity_times_mean_free_path_along_best_axis_1e-16_ohm_m2": 18.5, "resistivity_times_mean_free_path_along_worst_axis_1e-16_ohm_m2": 31.8}, "structure": {"cell": {"a": 11.138, "b": 4.716, "c": 7.862, "beta": 134.24}, "sites": [["Sr", "2a", 0, 0, 0], ["Sr", "2a", 0.1045, 0, 0.6078], ["Zn", "2a", 0.3862, 0, 0.57], ["Al", "2a", 0.3915, 0, 0.2116], ["Al", "2a", 0.7121, 0, 0.0287], ["Al", "2a", 0.7172, 0, 0.3987]], "relaxed_in": "r²SCAN", "starting_structure": "a calculated one from the Alexandria database"}, "ground_state": {"method": "r²SCAN", "program": "dft", "energy_above_hull_meV_per_atom": 13, "magnetic_order": "none"}, "notes_on_the_results": {"notes": ["The plasma frequency is 3.97 eV along b, 2.93 at 6° from the normal to the bc plane and 2.90 at 6° from c, with a root mean square of 3.30. On their own k-mesh, these sums have 0.35 states per eV and atom at the Fermi level.", "The resistivity times λ is 18.5 × 10⁻¹⁶ Ω m² along b, 30.4 at 14° from the normal to the bc plane and 31.8 at 14° from c, with a harmonic mean of 25.3."]}, "run_times": {"this_property": ["r²SCAN single point with band energies (6 atoms, 320 k-points, bands at 143 k-points): 31 s on 4 vCPUs (AMD EPYC).", "r²SCAN single point with band energies, 4 runs (6 atoms, 320 k-points): from 13 s (bands at 320 k-points) to 19 s (bands at 1,020 k-points) on 16 vCPUs, summing to 63 s.", "BoltzTraP2, band interpolation and Boltzmann transport, 3 runs (6 atoms): from 3 s (3 bands, 143 irreducible k-points) to 8 s (4 bands, 1,020 irreducible k-points) on 4 vCPUs (AMD EPYC), summing to 15 s.", "Together these used 20 vCPU-minutes."]}}